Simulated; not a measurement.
{"formula": "TiNbPt14", "space_group": "P4/mmm", "property": "optical response and colour of a metal", "method": {"name": "r²SCAN", "program": "dft", "known_error": "In our tests on 21 metals, its reflectance near 633 nm missed the measured one by 4 percentage points in the median, but by 19 to 28 in copper, TiN and AuAl₂, and in an earlier test by 38 in VN."}, "notes": ["The spectrum is that of independent particles, without local fields or spin–orbit coupling. The free electrons' damping isn't calculated, but taken as 0.1 eV. The transitions between bands are smeared by 0.1 eV, and their lifetimes, which would smooth peaks and dips, are left out.", "A reflectance is a flat surface's at normal incidence, and the colour is that of its mirror reflection in daylight. They and ε are means over polarisations. The film is free-standing and has that mean ε, and the sunlight is AM1.5G. The sphere is far smaller than the wavelength, and a value for a range is a mean over photon energy.", "The lowest plasmon is taken as the first energy at which ε₁ rises through zero with an ε₂ under 2, or under 5 if that zero is sharp."], "structure": {"cell": {"a": 5.557, "c": 7.94}, "sites": [["Ti", "1a", 0, 0, 0], ["Nb", "1c", 0.5, 0.5, 0], ["Pt", "1b", 0, 0, 0.5], ["Pt", "1d", 0.5, 0.5, 0.5], ["Pt", "2e", 0, 0.5, 0.5], ["Pt", "2f", 0, 0.5, 0], ["Pt", "8r", 0.2491, 0.2491, 0.2417]], "relaxed_in": "r²SCAN", "starting_structure": "a calculated one from the Alexandria database"}, "values": {"unscreened_plasma_energy_of_free_electrons_eV": 4.61, "least_unscreened_plasma_energy_over_polarisations_eV": 3.71, "polarisation_of_plasmon_and_onset": "across c", "lowest_plasmon_eV": null, "interband_onset_eV": null, "reflectance_percent": {"450 nm": 66, "550 nm": 68, "633 nm": 71, "650 nm": 71}, "permittivity_at_633_nm": {"ε1": -16, "ε2": 38}, "interband_ε2": {"0.5 eV": 106, "0.75 eV": 73, "1 eV": 45, "1.25 eV": 55, "1.5 eV": 66, "2 eV": 36, "3 eV": 18, "5 eV": 6.1}, "plasmonic_quality_−ε1/ε2_at_633_nm": 0.41, "colour_CIELAB": {"L*": 86, "a*": 1, "b*": 2, "C*": 3}, "sunlight_absorbed_by_an_opaque_piece_percent": 30, "daylight_through_a_10_nm_film_percent": 12, "width_of_hyperbolic_range_eV": 0.0, "absorption_of_a_small_sphere_in_water_um2_per_um3": {"400 to 700 nm": 9.5, "700 to 1350 nm": 2.5}, "mean_interband_ε2_from_800_to_2500_nm": 65}, "ground_state": {"method": "r²SCAN", "program": "dft", "energy_above_hull_meV_per_atom": 37, "magnetic_order": "none"}, "notes_on_the_results": {"notes": ["The free electrons' plasma energy is 4.61 eV (5.0 across c and 3.7 along c). The plasmon is given for light polarised across c, where the crystal conducts best. That polarisation's ε₁ first rises through zero at 1.16 eV, but with an ε₂ of 47 that is too damped to count as a plasmon. That polarisation has no plasmon up to 24 eV.", "Up to 8 eV, the mean ε₂ of the transitions between bands has a local peak of 72 at 1.4 eV. For light polarised across c, the ε₂ of the transitions between bands is already over 1 at 0.3 eV, the lowest energy that is looked at, so no onset is given.", "At 633 nm, depending on the polarisation, it reflects 69% across c and 74% along c, a contrast of 4 points by the unrounded values.", "The absorption of a small sphere of it in water has no strong, clear peak between 0.5 and 5 eV, but rises to 84 μm² per μm³ by 5 eV. The sphere's plasmon needs ε₁ near −3.5 and a small ε₂.", "From 0.84 eV to 1.15 eV, ε₁ is negative for one polarisation and positive for another, and that is the widest of several such stretches. But to count as hyperbolic it has to be larger in size than ε₂ in both, and no such range is 0.05 eV wide. Within that stretch it comes nearest at 0.99 eV, where ε is −18 + 49i across c and 16 + 46i along c."]}, "run_times": {"this_property": ["r²SCAN single point with independent-particle optics (16 atoms, 256 k-points, 297 bands, k·p interpolation between the k-points): 9.8 min on 4 vCPUs (Intel Xeon)."]}}